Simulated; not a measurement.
{"formula": "Pb3ZrTi2O9", "space_group": "Pmm2", "property": "point defect", "of": {"defect": "Nb on Zr's site"}, "method": {"name": "r²SCAN supercell at one k-point, searched from several starting structures in PBEsol, relaxed in VASP, given its energies by single points in our DFT code, corrected for its size, and set against HSE06's band edges", "program": "VASP 6.6.1 for the supercells' structures, with our DFT code for their energies, our DFT code for the band edges and the permittivity, and pydefect 0.10.1 for the correction", "known_error": "Twenty donors' levels were 0.15 eV from measured ones on average, but the seven deeper than 0.1 eV were 0.4 off and the worst 1.4; formation energies were 0.5 eV off for Schottky and Frenkel pairs, nearly all in halides, and a like calculation of neutral oxygen vacancies was 0.8 eV off. All those tests but the oxygen vacancies' had VASP's energies for the supercells, and not our DFT code's. The cells weren't relaxed again in our DFT code, which would usually change the energies only slightly."}, "notes": ["Charges from +1 to −1 were calculated, in a supercell of 90 atoms whose images lie 9.6 Å apart. There, at one mean-value k-point, away from Γ, VASP relaxed ten defect structures with PBEsol, and then, with r²SCAN, the best at each charge that the defect held. A relaxation stops, often at its first step in the second functional, once it is predicted to gain under 4 meV more in the first or 8 meV in the second, and that gain is counted. One that runs out of steps may have up to 50 meV left. The size correction (after Kumagai and Oba) uses a static permittivity of 18 to 131 by axis.", "Only the nearest neighbours are listed, so longer bonds may be left out. In such a compound of Pb and Ti, HSE06's gap may be too wide as well as too narrow, and the levels' depths err with it. The edges' error also passes into the formation energies of charged states, and of those with a shallow or localised carrier.", "The remaining notes are on the crystal's structure and ground state.", "The gap in r²SCAN is typically 20 to 30% too narrow, by our tests."], "caution": "Some of these results are doubtful; see the notes after them.", "structure": {"cell": {"a": 3.965, "b": 11.792, "c": 4.367}, "sites": [["Pb", "1a", 0, 0, 0], ["Pb", "2g", 0, 0.3251, 0.0011], ["Zr", "1d", 0.5, 0.5, 0.5586], ["Ti", "2h", 0.5, 0.1622, 0.5511], ["O", "1b", 0, 0.5, 0.6613], ["O", "1c", 0.5, 0, 0.6529], ["O", "1d", 0.5, 0.5, 0.1114], ["O", "2g", 0, 0.1625, 0.6438], ["O", "2h", 0.5, 0.163, 0.1517], ["O", "2h", 0.5, 0.3231, 0.6486]], "relaxed_in": "r²SCAN", "starting_structure": "a calculated one from the Materials Project"}, "values": {"host_band_gap_eV": 3.39, "stable_charges": [1], "further_charges_may_be_stable": true, "transition_levels": [], "formation_energy_with_fermi_level_at_valence_band_top_eV": {"+1": -2.28}, "formation_energy_with_fermi_level_in_mid_gap_eV": -0.59, "growth_for_these_energies": {"favours_the_defect": "most", "chemical_potentials_from_elements_at_0_K_eV": {"Nb": -4.46, "Zr": -6.24}, "in_equilibrium_with": ["the phases into which the crystal would decompose, in its place", "elemental Pb", "solid PbO from the Materials Project", "solid ZrO₂ from the Materials Project", "solid Pb₁₄Nb₁₀O₃₉ from the Materials Project"]}}, "ground_state": {"method": "r²SCAN", "program": "our DFT code", "energy_above_hull_meV_per_atom": 23, "magnetic_order": "none"}, "notes_on_the_results": {"notes": ["Aligned by the mean electrostatic potential, HSE06's valence-band top lies 0.39 eV below r²SCAN's, and its conduction-band bottom 0.54 eV above r²SCAN's, whose gap is 2.46 eV with the supercell's settings. These values leave out spin–orbit coupling, which narrows the ground state's gap by 0.02 eV. Unless it is said below, a deep level stays put while those edges move, so its depth changes by that edge's shift.", "The formation energies and levels are from single points in our DFT code with r²SCAN, at the same k-point, on the structures that VASP relaxed: the perfect cell's and the defect's at charges of +1 and 0, and also as the trapped electron distorts it. The elements' energies are our DFT code's too, as the chemical potentials are. The structures, the spins, the orbitals that decide which states count and the relaxation that follows a capture are VASP's. So are r²SCAN's own gap and band edges above, and the energy by which the perfect crystal traps a carrier, which therefore compares only roughly with the energies here.", "It isn't known whether the defect can turn negative.", "At a charge of +1, it has 5 O at 1.85 to 2.04 Å, where Zr had 5 O at 1.95 to 2.12 Å. At a charge of 0 the defect has the localised electron. 58% of its orbital is on one Ti, with 11% on another Ti and 10% on one Nb nearby. The first Ti's 6 bonds to O, of 1.76 to 2.58 Å, lengthen by between 0.03 and 0.06 Å.", "These energies put the crystal 23 meV per atom above its competing phases of other formulas, which is within the functional's error, so it is taken as level with them, which narrows the chemical potentials' range or fixes them.", "The following capture's numbers are only for information, and aren't settled, since the energy of one of its two charges isn't. At a charge of 0 the defect can capture a hole from the valence-band top, which frees 3.04 eV. The atoms then move, by 1.5 amu^½ Å in mass-weighted distance, and give 0.49 eV to phonons, so the emission peaks at 2.55 eV. Of that relaxation, 0.24 eV is the correction for the cell's size, mostly for the ions' polarisation beyond it. The motion and its forces are only those within the cell. By the forces that set off that motion, the phonons' mean energy is 75 meV, and so the Huang–Rhys factor is 6.5. That makes the band 0.45 eV wide at half its height in the cold, and 0.48 eV at 300 K. The two states' parabolas cross 3.3 eV up, which is the classical barrier to capture without light. Any error in HSE06's gap passes into these energies.", "Where Nb has a partly filled d or f shell, its levels are less sure, since r²SCAN misplaces such a shell. At a charge of −1 the extra electrons spread widely from each of the search's usual starting structures that settled in PBEsol, whose conduction band lies too low. So four distorted starting structures were relaxed again at a k-point where that band lies 0.12 eV higher. None gave a settled structure with those electrons localised in the gap. A DX centre isn't ruled out.", "An electron traps itself beside it by 0.39 eV, and in the perfect crystal by 0.26 eV, both by VASP, so the defect hardly binds it, and the energy and levels at a charge of 0 aren't counted.", "These numbers aren't settled, and are only for information. With the Fermi level at the valence-band top, the formation energy came out at 0.76 eV at a charge of 0. A localised carrier's energy is from an orbital of the distorted cell without it, and moves with its band edge from r²SCAN to HSE06. Counted from the valence-band top, the runs put the level (+1/0) at 3.04 eV.", "O₂ is taken as no richer than at 1000 K and 1 bar, and all else is at 0 K. With the Fermi level less than 2.28 eV above the valence-band top its energy is below zero, so it would form until it had pushed the Fermi level back.", "Another form of this crystal is 2 meV per atom lower, so this one may be unstable to a distortion that this supercell can't hold."]}, "run_times": {"this_property": ["Our DFT code, r²SCAN single point (15 atoms, 50 k-points): 11 s on 4 vCPUs (AMD EPYC).", "Our DFT code, HSE06 single point with band energies (15 atoms, 50 k-points, bands at 5 k-points): 1.9 min on 16 vCPUs (AMD EPYC).", "Our DFT code, r²SCAN single point with band energies (15 atoms, 96 k-points, bands at 4 k-points): 15 s on 4 vCPUs (AMD EPYC).", "Our DFT code, r²SCAN DFPT Γ-point phonons, permittivity and Born charges with their ground state (15 atoms, 72 k-points, further k-points of its own for the field's response): 53 s on 16 vCPUs (AMD EPYC).", "Our DFT code, r²SCAN DFPT Γ-point phonons with their ground state (15 atoms, 288 k-points): 2.2 min on 16 vCPUs (AMD EPYC).", "pydefect, finite-size charge corrections, 16 runs: 2 to 5 s each on 4 vCPUs, summing to 55 s.", "Our DFT code, r²SCAN single point, 4 runs (90 atoms, 1 k-point): from 28 s to 3.7 min (spin-polarised) on 4 vCPUs (Intel Xeon), summing to 6.7 min.", "Our DFT code, r²SCAN single point with band energies (15 atoms, 96 k-points, bands at 16 k-points): 1.8 min on 4 vCPUs (Intel Xeon).", "Its runs, timed or not, include those on the perfect crystal, and any on an element, but not those behind its hull of competing phases."]}}